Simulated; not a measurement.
{"formula": "BeNiGe2O6", "space_group": "C2/c", "property": "magnetic ground state among collinear orders", "method": {"name": "r²SCAN+U (U = 2.4 eV on Ni)", "program": "dft", "known_error": "On oxides and halides with a U in our tests, it told rightly whether a magnet has a net moment or is an antiferromagnet in 158 of 184, missed measured ordered moments by 0.3 μB on average, and gave an order to 10 of 11 that really have none. Its competing phases and elements may have used any of our builds. Put on one zero, their energies agreed within 0.13 meV per atom in nine of ten, but about one magnetic run in fifty ended in another state."}, "notes": ["The moments are spins alone, and a site's is that within a sphere whose radius is about 0.4 of its atom's shortest bond.", "A label such as O2 counts that element's sites, in the structure's order.", "In our tests on oxides of divalent Mn or Ni, the gap in r²SCAN with a U was mostly too narrow, by up to 1.8 eV."], "caution": "Some of these results are doubtful; see the notes after them.", "structure": {"cell": {"a": 9.569, "b": 9.308, "c": 5.211, "beta": 111.2}, "sites": [["Be", "4e", 0, 0.1906, 0.25], ["Ni", "4e", 0, 0.8988, 0.25], ["Ge", "8f", 0.1873, 0.4075, 0.699], ["O", "8f", 0.1025, 0.2477, 0.5587], ["O", "8f", 0.1138, 0.0845, 0.1616], ["O", "8f", 0.1357, 0.4423, 0.9831]], "relaxed_in": "r²SCAN+U (U = 2.4 eV on Ni)", "starting_structure": "a calculated one from the Alexandria database"}, "values": {"magnetic_order": "antiferromagnetic", "kind_of_order_is_decided_in_this_method": false, "net_moment_μB_per_formula_unit": 0.0, "site_moments_μB": {"Ni": [1.71, -1.71], "O2": [0.06, -0.06]}, "list_of_orders": [{"order": "the ground state's order (spins opposed in none of the Ni–Ni pairs at 3.22 Å, all at 5.32 Å and all at 6.67 Å)", "energy_meV_per_magnetic_atom": -0.5}, {"order": "spins opposed in none of the Ni–Ni pairs at 3.22 Å, half at 5.32 Å and half at 6.67 Å", "energy_meV_per_magnetic_atom": -0.2}, {"order": "spins opposed in half of the Ni–Ni pairs at 3.22 Å, all at 5.32 Å and half at 6.67 Å", "energy_meV_per_magnetic_atom": 0.0}, {"order": "parallel spins", "energy_meV_per_magnetic_atom": 0}, {"order": "spins opposed in all of the Ni–Ni pairs at 3.22 Å, all at 5.32 Å and none at 6.67 Å", "energy_meV_per_magnetic_atom": 0.2}]}, "ground_state": {"method": "r²SCAN+U", "program": "dft", "energy_above_hull_meV_per_atom": 66}, "notes_on_the_results": {"notes": ["By their coarse meshes of k-points, the list's energies can be several meV off.", "The lowest orders that were compared lie within 1 meV per magnetic atom of each other, so in this method the crystal would order only below about 10 K, if at all, unless other pairs of spins couple more strongly.", "The magnetic order is undecided, since the lowest states are too close to rank with confidence. One of them has a net moment of 2.0 μB per formula unit, and the values are for another. Spins are parallel out to 5.21 Å, and opposed in all of the Ni–Ni pairs at 5.32 Å and in all at 6.67 Å. The spins form alternating (100) layers, 4.5 Å apart.", "This is the lowest state found from 11 collinear starts. The list's distances and energies, per Ni, are from rougher runs with fewer k-points, on the structure relaxed from parallel spins. With the full k-points, and relaxed only where that promised a gain, this state lies 0.5 meV per Ni below parallel spins. Relaxing this order promised next to no gain, so its structure is the one to which the parallel start relaxed. The gap depends on the order: in r²SCAN+U and on the same k-points, another state, with a net moment of 2.0 μB per formula unit, has a gap that is 0.08 eV narrower. In the rougher runs, an opposed order at +0.6 meV per Ni has a gap in r²SCAN+U that is 0.20 eV wider than parallel spins'. The list leaves out further states, from +0.2 up."]}}